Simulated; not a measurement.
{"formula": "Cu2GeO3", "space_group": "Imm2", "property": "lattice thermal conductivity", "of": {"temperature_K": 300}, "method": {"name": "harmonic phonons by finite displacements in r²SCAN", "program": "Our DFT code for the forces and phonopy 4.13 for the interpolation, with our own scripts for the force constants and sums", "known_error": "In our tests of r²SCAN, 11 of 136 crystals with a measured structure had an imaginary mode, and in 7 crystals whose lowest mode was at 20i to 73i cm⁻¹, VASP's lay within 9 cm⁻¹ of it."}, "notes": ["The electrons are smeared by 0.15 eV, which weakens any anomaly that comes from the Fermi surface.", "In a metal an imaginary mode can depend on the functional: in our test on a compound without moments, one of about 70i cm⁻¹ in r²SCAN was a real 75 in PBEsol.", "The k-points can move a metal's low modes far: in our tests a denser mesh raised one by half in one metal, and made a large imaginary one real in another.", "The remaining notes are on the crystal's structure and ground state.", "r²SCAN binds monovalent Cu in oxides too weakly against divalent Cu and the metal, by about 0.1 eV for each Cu atom in our test against measurement. So it makes Cu₂O unstable against CuO and Cu, though the real one is stable.", "r²SCAN puts Cu's and Ag's filled d levels too high, so such a compound's gap is typically 0.8 to 1.5 eV too narrow, and can close."], "caution": "Some of these results are doubtful; see the notes after them.", "structure": {"cell": {"a": 2.997, "b": 10.918, "c": 4.344}, "sites": [["Cu", "4d", 0, 0.28, 0], ["Ge", "2a", 0, 0, 0.032], ["O", "2b", 0, 0.5, 0.3044], ["O", "4d", 0, 0.1342, 0.254]], "relaxed_in": "r²SCAN", "starting_structure": "a calculated one from the Open Quantum Materials Database"}, "values": {"conductivity_W_per_m_K": null}, "ground_state": {"method": "r²SCAN", "program": "our DFT code", "energy_above_hull_meV_per_atom": 200, "magnetic_order": "none"}, "notes_on_the_results": {"notes": ["No conductivity was calculated, since the Boltzmann equation needs every phonon to be real.", "The imaginary modes weren't calculated again with more k-points, although too few can make one where the bands are steep.", "There are imaginary modes at 12 of the 12 wavevectors that were calculated. The lowest calculated mode is 100i cm⁻¹ at Γ. It has 48% of its kinetic energy on Cu, 27% on Ge and 25% on O, and moves the atoms mostly along a. O moves furthest. So the crystal, as calculated, would distort at 0 K, unless zero-point motion prevents it. Heat can make such a structure stable, which harmonic phonons can't show.", "The remaining notes are on the crystal's structure and ground state.", "Another structure of this formula, one built by analogy in space group P2_12_12_1, lies 30 meV per atom below the crystal."]}, "run_times": {"this_property": ["Our DFT code, r²SCAN single point (6 atoms, 1,536 k-points): 32 s on 4 vCPUs (Intel Xeon).", "Our DFT code, r²SCAN single point, 109 runs: from 13 s (6 atoms, 1,536 k-points) to 3.6 min (24 atoms, 384 k-points) on 16 vCPUs, summing to 89 min.", "phonopy, phonon spectrum and thermal properties from given force constants (6 atoms): 2 s on 4 vCPUs (AMD EPYC).", "phonopy, phonon density of states from given force constants (6 atoms): 2 s on 4 vCPUs (AMD EPYC).", "Together these used 24 vCPU-hours."]}}